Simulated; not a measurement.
{"material": "Tl(0001) on WO₂(111) (tugarinovite structure)", "family": "metal films on ceramics with which they would react", "design": {"metal": "Tl(0001)", "substrate": "WO2(111)"}, "interface": "Tl(0001) on WO₂(111) (tugarinovite structure)", "metal_structure": "hcp", "model": "A clean film on a clean face, at 0 K. It is strained to a common cell with at least six of its atoms to a layer, and never to a smaller one or a multiple of that, even where the two lattices match, so it usually meets the face at many different sites. The work of adhesion is the work to part them, or twice the metal's surface energy if that is less. The contact angle follows from it by the Young–Dupré equation.", "method": "r²SCAN+rVV10 with PAW at 450 eV, in the DFT code. The learned potential PET-MAD searched for the face's reconstruction and the film's placing, and DFT relaxed the lowest that it found, with the ceramic's lower half held and the film's outer layers rigid. There is no dipole correction. Each material's crystal and surface energy, and an insulator's band edges, were calculated once beforehand, and aren't among this design's timed runs.", "check_against_measurements": {"summary": "This method failed its check. On 45 pairs that would react, changes in the work of adhesion were 1.3 J/m² from those of liquid drops, mostly read at second hand, where 0.45 was allowed and predicting none gives 0.94. Under half of the large changes had the right sign. The drops' works were divided by 0.78, for temperature. A real drop lies on the products of its reaction, while this film lies on the unreacted crystal. The angle was not scored, and the height and any barrier are unchecked.", "properties": {}}, "known_limit": "There is no Hubbard U, and no spin unless the metal is a magnet, so the oxide's metal ions at the cut face may be poorly described.", "work_of_adhesion_J_per_m2": 0.75, "work_to_part_J_per_m2": 0.75, "work_to_part_before_sides_relax_J_per_m2": 0.95, "work_to_part_by_PET_MAD_J_per_m2": 0.59, "given_back_as_sides_relax_J_per_m2": {"film": 0.09, "ceramic": 0.11}, "contact_angle_degrees": 53, "metal_surface_energy_J_per_m2": 0.47, "ceramic_surface_energy_mean_of_both_faces_J_per_m2": 2.12, "first_layer_above_highest_ceramic_atom_angstrom": 2.21, "first_layer_to_nearest_ceramic_atom": {"Tl–O": {"least_angstrom": 2.61, "mean_angstrom": 2.84, "film_atoms": 10, "film_atoms_near_the_least": 8, "near_means_within_angstrom": 0.35}, "Tl–W": {"least_angstrom": 3.01, "mean_angstrom": 3.28, "film_atoms": 10, "film_atoms_near_the_least": 7, "near_means_within_angstrom": 0.35}}, "in_the_top_angstrom_of_a_cell_of_the_bare_face": "4 O and 4 W", "area_angstrom2": 109.7, "film_principal_strains": [0.062, -0.0204], "angle_as_laid_between_film_shortest_in_plane_bond_and_face_shortest_repeat_degrees": 0.0, "k_mesh": [4, 2, 1], "crystals": ["WO₂ is indexed in P21/c, with a = 5.550 Å, b = 4.898 Å, c = 5.660 Å, β = 120.7°, as DFT relaxed it. It started from the Crystallography Open Database's entry 1548686, which PET-MAD relaxed first."], "structure_relaxed_by_PET_MAD": {"cell_angstrom": [[4.809, -5.628, 0.0], [9.87, 11.256, 0.0], [0.0, 0.0, 30.119]], "elements": ["O", "O", "O", "O", "O", "O", "O", "O", "W", "W", "W", "W", "W", "W", "W", "W", "O", "O", "O", "O", "O", "O", "O", "O", "O", "O", "O", "O", "O", "O", "O", "O", "W", "W", "W", "W", "W", "W", "W", "W", "O", "O", "O", "O", "O", "O", "O", "O", "O", "O", "O", "O", "O", "O", "O", "O", "W", "W", "W", "W", "W", "W", "W", "W", "O", "O", "O", "O", "O", "O", "O", "O", "O", "O", "O", "O", "O", "O", "O", "O", "W", "W", "W", "W", "W", "W", "W", "W", "O", "O", "O", "O", "O", "O", "O", "O", "Tl", "Tl", "Tl", "Tl", "Tl", "Tl", "Tl", "Tl", "Tl", "Tl", "Tl", "Tl", "Tl", "Tl", "Tl", "Tl", "Tl", "Tl", "Tl", "Tl", "Tl", "Tl", "Tl", "Tl", "Tl", "Tl", "Tl", "Tl", "Tl", "Tl", "Tl", "Tl", "Tl", "Tl", "Tl", "Tl", "Tl", "Tl", "Tl", "Tl"], "positions_angstrom": [[8.43, -0.699, 5.549], [13.365, 4.929, 5.549], [3.389, -3.56, 5.564], [8.324, 2.068, 5.564], [3.521, 2.127, 5.54], [8.456, 7.755, 5.54], [3.635, -0.738, 5.5], [8.57, 4.89, 5.5], [7.28, 0.528, 6.347], [12.216, 6.156, 6.347], [4.581, -2.33, 6.296], [9.516, 3.298, 6.296], [4.653, 3.402, 6.317], [9.588, 9.03, 6.317], [2.529, 0.549, 6.277], [7.464, 6.177, 6.277], [5.902, 1.89, 6.783], [10.837, 7.518, 6.783], [6.012, -0.975, 6.818], [10.948, 4.653, 6.818], [1.217, -0.932, 6.73], [6.152, 4.696, 6.73], [5.84, -3.805, 6.776], [10.775, 1.823, 6.776], [3.616, -1.861, 7.881], [8.551, 3.767, 7.881], [3.498, 0.993, 7.881], [8.433, 6.621, 7.881], [8.269, 0.96, 7.936], [13.204, 6.588, 7.936], [3.657, 3.821, 7.915], [8.592, 9.449, 7.915], [2.306, -0.548, 8.442], [7.242, 5.08, 8.442], [4.844, 2.312, 8.478], [9.779, 7.94, 8.478], [4.74, -3.424, 8.479], [9.675, 2.204, 8.479], [7.073, -0.562, 8.521], [12.008, 5.066, 8.521], [1.027, 0.608, 9.221], [5.963, 6.236, 9.221], [6.224, 3.53, 9.251], [11.159, 9.157, 9.251], [5.995, -2.226, 9.259], [10.931, 3.401, 9.259], [5.734, 0.668, 9.335], [10.669, 6.296, 9.335], [3.778, 2.273, 10.232], [8.706, 7.911, 10.243], [8.151, -0.573, 10.259], [13.074, 5.052, 10.262], [3.309, -0.558, 10.266], [8.24, 5.062, 10.264], [3.695, -3.4, 10.242], [8.634, 2.224, 10.251], [7.17, -2.21, 11.038], [12.091, 3.417, 11.07], [4.629, -5.05, 11.043], [9.576, 0.581, 11.057], [4.691, 0.634, 11.105], [9.61, 6.266, 11.097], [2.345, -2.187, 11.072], [7.279, 3.428, 11.088], [5.807, -0.934, 11.607], [10.727, 4.694, 11.609], [6.042, -3.793, 11.576], [10.971, 1.842, 11.591], [6.091, 1.898, 11.629], [11.021, 7.532, 11.624], [0.943, -0.958, 11.597], [5.889, 4.67, 11.614], [8.478, 0.977, 12.669], [13.422, 6.627, 12.657], [3.426, -1.822, 12.727], [8.341, 3.823, 12.75], [8.276, -1.85, 12.683], [13.176, 3.81, 12.721], [3.644, 0.99, 12.828], [8.54, 6.629, 12.801], [7.104, 2.323, 13.308], [12.019, 7.957, 13.274], [4.874, -0.495, 13.318], [9.784, 5.164, 13.312], [4.878, 5.108, 13.29], [9.816, 10.752, 13.278], [6.996, -3.329, 13.219], [11.912, 2.322, 13.289], [5.887, 3.569, 13.997], [10.8, 9.211, 13.982], [6.113, 0.745, 13.986], [11.041, 6.392, 13.946], [1.168, 0.748, 13.918], [6.072, 6.393, 13.961], [5.855, -2.061, 13.984], [10.727, 3.576, 13.985], [19.936, 7.617, 16.482], [16.149, 2.761, 16.684], [18.556, 4.602, 16.069], [17.793, 10.352, 15.866], [11.093, -0.157, 16.572], [14.355, -0.264, 16.387], [13.426, 6.023, 15.973], [16.516, 7.414, 16.534], [8.647, 2.289, 15.939], [12.963, 2.768, 16.054], [18.26, 8.127, 19.287], [13.971, 4.107, 18.962], [17.256, 4.903, 19.09], [20.709, 5.108, 18.746], [9.207, 0.18, 19.167], [12.832, 0.794, 19.221], [16.159, 0.825, 19.174], [14.49, 7.606, 19.005], [11.897, -2.578, 19.114], [10.538, 3.228, 18.658], [19.88, 7.019, 21.861], [15.452, 3.08, 21.861], [18.868, 3.643, 21.861], [17.476, 9.833, 21.861], [11.022, -0.86, 21.861], [14.439, -0.297, 21.861], [13.047, 5.894, 21.861], [16.464, 6.457, 21.861], [8.618, 1.954, 21.861], [12.035, 2.517, 21.861], [17.94, 7.77, 24.619], [13.511, 3.83, 24.619], [16.928, 4.393, 24.619], [20.344, 4.956, 24.619], [9.082, -0.109, 24.619], [12.499, 0.454, 24.619], [15.916, 1.016, 24.619], [14.524, 7.207, 24.619], [11.486, -2.923, 24.619], [10.094, 3.268, 24.619]]}, "structure_relaxed_by_DFT": {"cell_angstrom": [[4.809, -5.628, 0.0], [9.87, 11.256, 0.0], [0.0, 0.0, 30.119]], "elements": ["O", "O", "O", "O", "O", "O", "O", "O", "W", "W", "W", "W", "W", "W", "W", "W", "O", "O", "O", "O", "O", "O", "O", "O", "O", "O", "O", "O", "O", "O", "O", "O", "W", "W", "W", "W", "W", "W", "W", "W", "O", "O", "O", "O", "O", "O", "O", "O", "O", "O", "O", "O", "O", "O", "O", "O", "W", "W", "W", "W", "W", "W", "W", "W", "O", "O", "O", "O", "O", "O", "O", "O", "O", "O", "O", "O", "O", "O", "O", "O", "W", "W", "W", "W", "W", "W", "W", "W", "O", "O", "O", "O", "O", "O", "O", "O", "Tl", "Tl", "Tl", "Tl", "Tl", "Tl", "Tl", "Tl", "Tl", "Tl", "Tl", "Tl", "Tl", "Tl", "Tl", "Tl", "Tl", "Tl", "Tl", "Tl", "Tl", "Tl", "Tl", "Tl", "Tl", "Tl", "Tl", "Tl", "Tl", "Tl", "Tl", "Tl", "Tl", "Tl", "Tl", "Tl", "Tl", "Tl", "Tl", "Tl"], "positions_angstrom": [[8.43, -0.699, 5.549], [13.365, 4.929, 5.549], [3.389, -3.56, 5.564], [8.324, 2.068, 5.564], [3.521, 2.127, 5.54], [8.456, 7.755, 5.54], [3.635, -0.738, 5.5], [8.57, 4.89, 5.5], [7.28, 0.528, 6.347], [12.216, 6.156, 6.347], [4.581, -2.33, 6.296], [9.516, 3.298, 6.296], [4.653, 3.402, 6.317], [9.588, 9.03, 6.317], [2.529, 0.549, 6.277], [7.464, 6.177, 6.277], [5.902, 1.89, 6.783], [10.837, 7.518, 6.783], [6.012, -0.975, 6.818], [10.948, 4.653, 6.818], [1.217, -0.932, 6.73], [6.152, 4.696, 6.73], [5.84, -3.805, 6.776], [10.775, 1.823, 6.776], [3.616, -1.861, 7.881], [8.551, 3.767, 7.881], [3.498, 0.993, 7.881], [8.433, 6.621, 7.881], [8.269, 0.96, 7.936], [13.204, 6.588, 7.936], [3.657, 3.821, 7.915], [8.592, 9.449, 7.915], [2.306, -0.548, 8.442], [7.242, 5.08, 8.442], [4.844, 2.312, 8.478], [9.779, 7.94, 8.478], [4.74, -3.424, 8.479], [9.675, 2.204, 8.479], [7.073, -0.562, 8.521], [12.008, 5.066, 8.521], [1.027, 0.608, 9.221], [5.963, 6.236, 9.221], [6.224, 3.53, 9.251], [11.159, 9.157, 9.251], [5.995, -2.226, 9.259], [10.931, 3.401, 9.259], [5.734, 0.668, 9.335], [10.669, 6.296, 9.335], [3.778, 2.278, 10.257], [8.698, 7.92, 10.262], [8.146, -0.566, 10.274], [13.074, 5.061, 10.28], [3.313, -0.55, 10.272], [8.238, 5.074, 10.275], [3.691, -3.393, 10.252], [8.626, 2.236, 10.258], [7.16, -2.212, 11.054], [12.077, 3.423, 11.076], [4.633, -5.042, 11.043], [9.573, 0.588, 11.052], [4.698, 0.635, 11.101], [9.609, 6.271, 11.095], [2.339, -2.187, 11.067], [7.272, 3.433, 11.08], [5.809, -0.941, 11.624], [10.718, 4.689, 11.627], [6.026, -3.782, 11.6], [10.953, 1.848, 11.607], [6.1, 1.885, 11.633], [11.024, 7.524, 11.625], [0.947, -0.956, 11.62], [5.876, 4.662, 11.624], [8.494, 1.014, 12.664], [13.436, 6.661, 12.651], [3.409, -1.799, 12.705], [8.311, 3.858, 12.722], [8.243, -1.814, 12.691], [13.138, 3.849, 12.733], [3.645, 1.029, 12.765], [8.555, 6.678, 12.757], [7.119, 2.332, 13.29], [12.04, 7.961, 13.254], [4.845, -0.493, 13.299], [9.757, 5.168, 13.293], [4.855, 5.118, 13.257], [9.79, 10.762, 13.254], [7.01, -3.333, 13.232], [11.919, 2.32, 13.276], [5.851, 3.532, 13.98], [10.777, 9.171, 13.949], [6.126, 0.713, 13.98], [11.069, 6.349, 13.936], [1.183, 0.716, 13.924], [6.091, 6.357, 13.956], [5.837, -2.084, 13.985], [10.649, 3.523, 13.96], [19.833, 7.522, 16.258], [15.708, 3.063, 16.507], [18.458, 4.435, 16.03], [17.546, 10.454, 15.862], [11.152, -0.48, 16.404], [14.48, -0.104, 16.405], [13.076, 6.136, 15.922], [16.341, 7.294, 16.426], [8.9, 2.389, 15.864], [12.518, 2.84, 16.265], [18.146, 8.095, 19.043], [13.76, 4.19, 18.935], [17.125, 4.841, 18.945], [20.564, 5.096, 18.69], [9.155, 0.138, 18.932], [12.724, 0.747, 19.023], [16.112, 1.049, 18.995], [14.408, 7.62, 18.846], [11.723, -2.693, 18.951], [10.334, 3.286, 18.757], [19.987, 7.115, 21.528], [15.558, 3.175, 21.528], [18.974, 3.738, 21.528], [17.583, 9.929, 21.528], [11.129, -0.764, 21.528], [14.546, -0.201, 21.528], [13.154, 5.989, 21.528], [16.57, 6.552, 21.528], [8.725, 2.05, 21.528], [12.141, 2.613, 21.528], [18.047, 7.865, 24.286], [13.618, 3.926, 24.286], [17.034, 4.489, 24.286], [20.451, 5.051, 24.286], [9.188, -0.014, 24.286], [12.605, 0.549, 24.286], [16.022, 1.112, 24.286], [14.63, 7.303, 24.286], [11.593, -2.828, 24.286], [10.201, 3.363, 24.286]]}, "notes_on_the_results": {"warnings": ["By PET-MAD's energies of known phases, these two would react, by 0.05 eV an atom. This is their contact before any new phase has grown."]}, "run_times": ["search of a film's placings with PET-MAD (136 atoms): 99 s on 16 vCPUs (Intel Xeon).", "r²SCAN+rVV10 relaxation of a slab, 5 runs (40 to 136 atoms): 49 to 823 s each on 16 vCPUs (AMD EPYC, Intel Xeon)."]}